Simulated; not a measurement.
{"formula": "SrAu6Ge2", "space_group": "C2/m", "property": "plasma frequency and Fermi velocity", "method": {"name": "r²SCAN", "program": "The DFT code and BoltzTraP2 26.3.1", "known_error": "In our tests on 28 metals, its plasma frequencies missed the measured ones by 13% in the median and were mostly too high, most of all in the magnets Fe and FeSn, at 1.7 and 2.6 times the measured."}, "notes": ["BoltzTraP2 interpolated the bands from 2290 irreducible k-points. The sums over the Fermi surface are at 300 K, without spin–orbit coupling. The plasma frequency is Drude's, unscreened. All electrons are taken to have one mean free path λ, which isn't calculated. Correlations that make electrons heavier are left out."], "values": {"plasma_frequency_eV": 4.69, "rms_fermi_velocity_1e5_m_per_s": 7.82, "resistivity_times_mean_free_path_1e-16_ohm_m2": 18.4, "lowest_plasma_frequency_eV": 4.17, "highest_plasma_frequency_eV": 5.2, "resistivity_times_mean_free_path_along_best_axis_1e-16_ohm_m2": 15.7, "resistivity_times_mean_free_path_along_worst_axis_1e-16_ohm_m2": 21.9}, "structure": {"cell": {"a": 9.912, "b": 6.99, "c": 5.432, "beta": 93.43}, "sites": [["Sr", "2a", 0, 0, 0], ["Au", "4h", 0, 0.2843, 0.5], ["Au", "8j", 0.2463, 0.2896, 0.255], ["Ge", "4i", 0.3864, 0, 0.0903]], "relaxed_in": "r²SCAN", "starting_structure": "a calculated one from the Alexandria database"}, "ground_state": {"method": "r²SCAN", "program": "dft", "energy_above_hull_meV_per_atom": 85, "magnetic_order": "none"}, "notes_on_the_results": {"notes": ["The plasma frequency is 5.20 eV at 12° from the normal to the bc plane, 4.64 at 12° from c and 4.17 along b, with a root mean square of 4.69. On their own k-mesh, these sums have 0.29 states per eV and atom at the Fermi level.", "The resistivity times λ is 15.7 × 10⁻¹⁶ Ω m² at 10° from the normal to the bc plane, 18.7 at 10° from c and 21.9 along b, with a harmonic mean of 18.4."]}, "run_times": {"this_property": ["r²SCAN single point with band energies, 8 runs (9 atoms, 240 k-points): from 15 s (bands at 117 k-points) to 38 s (bands at 826 k-points) on 16 vCPUs (Intel Xeon), summing to 3.9 min.", "BoltzTraP2, band interpolation and Boltzmann transport, 4 runs (9 atoms, 4 bands): from 4 s (117 irreducible k-points) to 26 s (2,290 irreducible k-points) on 4 vCPUs (AMD EPYC), summing to 44 s.", "Together these used 65 vCPU-minutes."]}}